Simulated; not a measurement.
{"formula": "Rb2KVI6", "space_group": "R-3", "property": "relaxed structure and formation energy", "method": {"name": "r²SCAN+U+rVV10 (U = 1 eV on V)", "program": "our DFT code", "known_error": "On oxides and halides with a U in our tests, it missed measured formation enthalpies by 0.03 eV per atom and volumes by 2% on average. Its competing phases and elements may have used any of our builds. Put on one zero, their energies agreed within 0.13 meV per atom in nine of ten, but about one magnetic run in fifty ended in another state."}, "notes": ["A learned potential took the relaxation's first steps, and DFT finished it. No distortion of lower symmetry was looked for, except any that an order of spins or orbitals brings, so the crystal may be unstable against one.", "The values with spin–orbit coupling rest on a further run, with no atom moved and the spins started along c. All the others leave it out. In our tests on six compounds, our DFT code and VASP differed by 0.01 eV per atom on average in the coupling's effect on the formation energy.", "The hull is built from a list of measured and predicted phases of these elements, in the same method. Most of those were relaxed by a learned potential and then loosely by DFT, which in a few left the potential's cell as it was.", "The energies of the metals with a U, and of O₂, F₂ and Cl₂, each have a shift that is fitted to measured formation enthalpies.", "The formation energy is relative to bcc Rb, bcc K, V's fitted energy and solid I₂.", "Our list of phases has no other structure of this formula, so none was compared.", "In our tests on five chlorides and bromides, the gap in r²SCAN with a U was up to 1.5 eV too narrow.", "With spin–orbit coupling a gap in r²SCAN+U+rVV10 is usually too narrow, so it needn't be nearer the real one than the gap without.", "r²SCAN+U+rVV10 can choose the wrong magnetic order, or give one to a crystal that really has none."], "caution": "Some of these results are doubtful; see the notes after them.", "values": {"formation_energy_eV_per_atom": -1.223, "energy_above_hull_meV_per_atom": 42, "band_gap_eV": 1.13, "gap_is_direct": true, "least_direct_gap_eV": 1.13, "density_g_per_cm3": 4.02, "volume_Å3_per_atom": 42.26, "magnetic_order": "ferromagnetic", "kind_of_order_is_decided_in_this_method": false, "net_moment_μB_per_formula_unit": 2.0, "formation_energy_with_spin_orbit_eV_per_atom": -1.209, "band_gap_with_spin_orbit_eV": 0.91, "dimensions_of_bonding": 3, "is_polar": false, "nearest_neighbours_Å": {"V–I": 2.79, "K–I": 3.37, "Rb–I": 3.65}, "neighbours": {"Rb": "9 I (3 at 3.65, 3 at 3.87 and 3 at 4.42 Å) [3 more I at 5.11 Å]", "K": "6 I at 3.37 Å [KI₆ octahedron, angles 81 to 99°]", "V": "6 I at 2.79 Å [VI₆ octahedron]", "I": "1 V at 2.79 Å, 1 K at 3.37 Å and 3 Rb (1 at 3.65, 1 at 3.87 and 1 at 4.42 Å)"}, "lowest_mixture_of_other_formulas": [{"formula": "RbI", "space_group": "Fm-3m", "share_of_atoms": 0.3, "formation_energy_eV_per_atom": -1.71, "structure_is_from": "the Materials Project"}, {"formula": "VI2", "space_group": "P-3m1", "share_of_atoms": 0.3, "formation_energy_eV_per_atom": -0.774, "structure_is_from": "the Materials Project"}, {"formula": "KI", "space_group": "Fm-3m", "share_of_atoms": 0.2, "formation_energy_eV_per_atom": -1.693, "structure_is_from": "the Materials Project"}, {"formula": "RbI3", "space_group": "Pnma", "share_of_atoms": 0.2, "formation_energy_eV_per_atom": -0.905, "structure_is_from": "the Materials Project"}], "energy_above_that_mixture_meV_per_atom": 42}, "structure": {"cell": {"a": 8.726, "c": 19.224}, "sites": [["Rb", "6c", 0, 0, 0.2556], ["K", "3a", 0, 0, 0], ["V", "3b", 0, 0, 0.5], ["I", "18f", 0.0452, 0.4385, 0.2489]], "relaxed_in": "r²SCAN+U+rVV10 (U = 1 eV on V)", "before_relaxation": {"source": "a calculated one from the Alexandria database", "space_group": "R-3", "cell": {"a": 8.864, "c": 20.101}, "sites": [["Rb", "6c", 0, 0, 0.2653], ["K", "3a", 0, 0, 0], ["V", "3b", 0, 0, 0.5], ["I", "18f", 0.0507, 0.4411, 0.2464]]}}, "notes_on_the_results": {"notes": ["The magnetic order is undecided, since the lowest states are too close to rank with confidence. The spins lie 8.2 Å or more apart and hardly couple, so they would be paramagnetic at all but the lowest temperatures.", "The gap depends on the order: in r²SCAN+U+rVV10 and on the same k-points, another state, with opposed spins and no net moment, has a gap that is 0.05 eV wider.", "Occupations of the d shells' natural orbitals, out of 1 for each spin, with U = 1 eV on V: V, majority 0.99 × 2, 0.36 × 2, 0.14 and minority 0.24 × 2, 0.08, 0.05 × 2.", "The electrons with a U may settle in several states, and this is the lowest that a search found in this cell.", "The band gap is direct, at Γ. Both edges of the gap belong to the majority spin."]}, "run_times": {"relaxation_and_ground_state": ["The learned potential PET-OMat, first guess at the structure, which DFT may not use (10 atoms): 14 s on 4 vCPUs (Intel Xeon).", "Our DFT code, r²SCAN+U+rVV10 single point, 7 runs (10 atoms): from 7 s (3×3×3 k-mesh, light settings) to 22 s (3×3×3 k-mesh, spin-polarised) on 4 vCPUs, summing to 2.1 min.", "Our DFT code, r²SCAN+U+rVV10 single point, 5 runs (spin-polarised, light settings): from 10 s (10 atoms, 4×4×4 k-mesh) to 50 s (40 atoms, 16 k-points) on 16 vCPUs, summing to 1.8 min.", "Our DFT code, r²SCAN+U+rVV10 search for the lowest filling of the orbitals, 2 runs (10 atoms, 9 k-points, spin-polarised, light settings): 33 to 89 s each on 4 vCPUs (Intel Xeon).", "Our DFT code, r²SCAN+U+rVV10 relaxation, 5 runs (spin-polarised): from 15 s (10 atoms, 3×3×3 k-mesh, 6 steps) to 3.4 min (40 atoms, 64 k-points, 2 steps) on 16 vCPUs, summing to 6.7 min.", "Our DFT code, r²SCAN+U+rVV10 single point with band energies, 2 runs (10 atoms, 256 k-points, spin-polarised): 24 s (bands at 43 k-points) and 24 s (bands at 3 k-points) on 16 vCPUs (Intel Xeon).", "Our DFT code, r²SCAN+U+rVV10 single point with band energies (10 atoms, 16 k-points, bands at 10 k-points, spin-polarised): 26 s on 4 vCPUs (Intel Xeon).", "Our DFT code, r²SCAN+U+rVV10+SOC single point with band energies, 2 runs (10 atoms, 16 k-points): 10 s (bands at 10 k-points) and 25 s (with a search for the band edges over many further k-points) on 16 vCPUs.", "Together these used 3.0 vCPU-hours."]}}